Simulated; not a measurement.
{"formula": "MnNbOF5·4H2O", "space_group": "P2_1", "property": "orbital make-up of the electronic states", "method": {"name": "r²SCAN+U+rVV10 (U = 1.7 eV on Mn), with Löwdin's projections of the states", "program": "our DFT code", "known_error": "In our tests on eleven compounds of Cr to Ni, VASP's U, which acts on other orbitals than our DFT code's, gave the d states 1 to 9 points more of the valence edge, in one made the lowest empty state another band's, and moved the d states' centre up by up to 0.4 eV and the anion's p down by up to 0.6 in the five where those were compared, while another choice of orbitals often changes a share by 10 to 60% of itself."}, "notes": ["Our DFT code projects the states on free atoms' orbitals, made orthogonal by Löwdin's method, and our own script averages over energy, so counts and shares are approximate.", "A shell's centre is the mean energy of the middle 80% of its filled states, over all its element's atoms, and its marks are the means around their 10% and 90% points. Its count includes its share of the bonds, so a formally empty shell has one too.", "What a shell has below the lowest energy that is counted, as in the 2s bands of N, O and F, is left out, so its count can be short.", "Energies are from the valence-band top, and states are counted down to −12 eV. A shell may have gaps between its marks, so its centre is a mean and needn't be a level. Weight in a distant band can pull a mark far out, and the centre too.", "The U lowers the filled states of the shell that it acts on and raises the empty ones, so these figures depend on its size.", "The shares of the highest filled and the lowest empty state are means over any states that are degenerate with them. Those within 0.3 eV can differ, since a flatter band nearby can outweigh that state.", "The rest of the states lies in shells that aren't named, such as most elements' outer s, or in no orbital, as between the atoms. Most metals' empty p shells aren't projected on, so their neighbours' counts and shares take in part of that weight.", "The remaining notes are on the crystal's structure and ground state.", "In our tests on oxides of divalent Mn or Ni, the gap in r²SCAN with a U was mostly too narrow, by up to 1.8 eV.", "r²SCAN+U+rVV10 can choose the wrong magnetic order, or give one to a crystal that really has none."], "structure": {"cell": {"a": 5.398, "b": 10.329, "c": 7.482, "beta": 108.03}, "sites": [["Mn", "2a", -0.0064, 0.0006, 0.2511], ["Nb", "2a", 0.4914, 0.5026, 0.2309], ["O", "2a", 0.0972, 0.6684, 0.6046], ["O", "2a", 0.108, 0.829, 0.1231], ["O", "2a", 0.278, 0.3652, 0.6804], ["O", "2a", 0.2705, 0.1314, 0.1795], ["O", "2a", 0.2727, 0.5457, 0.0126], ["H", "2a", 0.2002, 0.6545, 0.5202], ["H", "2a", 0.1954, 0.8413, 0.0285], ["H", "2a", 0.189, 0.736, 0.6903], ["H", "2a", 0.2234, 0.7727, 0.2164], ["H", "2a", 0.2343, 0.2767, 0.7025], ["H", "2a", 0.2653, 0.2183, 0.2281], ["H", "2a", 0.2368, 0.1426, 0.0452], ["H", "2a", 0.2785, 0.366, 0.5506], ["F", "2a", 0.219, 0.1077, 0.7901], ["F", "2a", 0.2623, 0.9442, 0.5091], ["F", "2a", 0.2541, 0.3844, 0.3034], ["F", "2a", 0.359, 0.8524, 0.8587], ["F", "2a", 0.3989, 0.6433, 0.3739]], "relaxed_in": "r²SCAN+U+rVV10 (U = 1.7 eV on Mn)", "starting_structure": "a calculated one from the Materials Project"}, "values": {"filled_shells": {"Mn 3d": {"electrons_per_atom": 5.1, "centre_eV": -1.76, "lower_mark_eV": -4.8, "upper_mark_eV": 0.0}, "Nb 4d": {"electrons_per_atom": 2.3, "centre_eV": -5.75, "lower_mark_eV": -6.9, "upper_mark_eV": -3.0}, "O 2p": {"electrons_per_atom": 5.0, "centre_eV": -4.75, "lower_mark_eV": -8.5, "upper_mark_eV": -2.5}, "H 1s": {"electrons_per_atom": 0.3, "centre_eV": -8.19, "lower_mark_eV": -8.8, "upper_mark_eV": -5.7}, "F 2p": {"electrons_per_atom": 5.6, "centre_eV": -4.97, "lower_mark_eV": -6.6, "upper_mark_eV": -3.6}}, "shares_within_0.3_eV_of_the_valence_band_top_percent": {"Mn 3d": 64, "O 2p": 25, "F 2p": 4, "Nb 4d": 2, "the rest": 4}, "shares_within_0.3_eV_of_the_conduction_band_bottom_percent": {"Nb 4d": 76, "F 2p": 18, "H 1s": 1, "the rest": 4}, "shares_of_the_highest_filled_state_percent": {"Mn 3d": 64, "O 2p": 20, "F 2p": 8, "Nb 4d": 3, "the rest": 5}, "shares_of_the_lowest_empty_state_percent": {"Nb 4d": 77, "F 2p": 18, "H 1s": 1, "the rest": 3}}, "ground_state": {"method": "r²SCAN+U+rVV10", "program": "our DFT code", "energy_above_hull_meV_per_atom": 0, "magnetic_order": "antiferromagnetic"}, "run_times": {"this_property": ["Our DFT code, r²SCAN+U+rVV10 single point with density of states (80 atoms, 36 k-points, 288-point k-mesh for the density of states, spin-polarised): 6.5 min on 16 vCPUs (AMD EPYC)."]}}